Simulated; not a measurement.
{"formula": "Zr3Co2Ge4", "space_group": "C2/m", "property": "orbital make-up of the electronic states", "method": {"name": "r²SCAN, with Löwdin's projections of the states", "program": "our DFT code", "known_error": "In our tests on 61 crystals, our DFT code and VASP agreed within 0.05 eV on a centre and 1 point on a share nine times in ten, but another choice of orbitals often changes a share by 10 to 60% of itself, and typically moves a centre by 0.1 eV, or by 0.3 for an early metal's d and 0.7 for a metal's p."}, "notes": ["Our DFT code projects the states on free atoms' orbitals, made orthogonal by Löwdin's method, and our own script averages over energy, so counts and shares are approximate.", "A shell's centre is the mean energy of the middle 80% of its filled states, over all its element's atoms, and its marks are the means around their 10% and 90% points. Its count includes its share of the bonds, so a formally empty shell has one too.", "Energies are from the Fermi level, and states are counted down to −12 eV, or −17 for Zr 4d, Ge 4s and Ge 4p. A shell may have gaps between its marks, so its centre is a mean and needn't be a level. Weight in a distant band can pull a mark far out, and the centre too.", "Densities of states are of both spins, and are converged to about 5%, except beside narrow peaks and in dips. Those at the Fermi level are averaged over about 0.1 eV, so beside a steep edge they take in its tail.", "The rest of the states lies in shells that aren't named, such as most elements' outer s, or in no orbital, as between the atoms. Most metals' empty p shells aren't projected on, so their neighbours' counts and shares take in part of that weight.", "The remaining notes are on the crystal's structure and ground state.", "r²SCAN puts the magnetic metals Cr, Fe and Co too low in energy beside many of their compounds, so one that has been made can seem unstable, most of all where that element is among its competing phases.", "r²SCAN can give a metal moments that are too large, or that the real one lacks, and can choose the wrong order."], "structure": {"cell": {"a": 10.056, "b": 4.04, "c": 7.705, "beta": 109.2}, "sites": [["Zr", "2a", 0, 0, 0], ["Zr", "4i", 0.3695, 0, 0.309], ["Co", "4i", 0.3123, 0, 0.6342], ["Ge", "4i", 0.0849, 0, 0.3959], ["Ge", "4i", 0.2943, 0, 0.9258]], "relaxed_in": "r²SCAN", "starting_structure": "a calculated one from the Alexandria database"}, "values": {"filled_shells": {"Zr 4d": {"electrons_per_atom": 3.2, "centre_eV": -2.72, "lower_mark_eV": -7.3, "upper_mark_eV": -0.7}, "Co 3d": {"electrons_per_atom": 7.9, "centre_eV": -2.32, "lower_mark_eV": -4.1, "upper_mark_eV": -0.9}, "Ge 4s": {"electrons_per_atom": 1.3, "centre_eV": -9.7, "lower_mark_eV": -11.6, "upper_mark_eV": -5.6}, "Ge 4p": {"electrons_per_atom": 3.0, "centre_eV": -3.92, "lower_mark_eV": -7.0, "upper_mark_eV": -1.7}}, "states_at_the_fermi_level_per_eV_per_atom": 0.26, "mean_states_per_eV_per_atom_in_ranges_from_the_fermi_level": {"−1.5 to 0 eV": 0.59, "−0.3 to 0 eV": 0.31, "0 to 0.3 eV": 0.54, "0 to 1.5 eV": 0.6}, "shares_at_the_fermi_level_percent": {"Zr 4d": 46, "Co 3d": 34, "Ge 4p": 13, "Ge 4s": 2, "the rest": 4}, "states_at_the_fermi_level_per_eV_per_atom_of_its_element": {"Zr 4d": 0.36, "Co 3d": 0.4, "Ge 4s": 0.01, "Ge 4p": 0.075}}, "ground_state": {"method": "r²SCAN", "program": "our DFT code", "energy_above_hull_meV_per_atom": 30, "magnetic_order": "antiferromagnetic"}, "notes_on_the_results": {"notes": ["Within 1.5 eV of the Fermi level the density of states, per eV and atom and averaged over about 0.1 eV, is highest (0.97) at the lower end of that range. Within 1.5 eV of the Fermi level it is lowest (0.25) at −0.05 eV."]}, "run_times": {"this_property": ["Our DFT code, r²SCAN single point with density of states (18 atoms, 180 k-points, 1,008-point k-mesh for the density of states, spin-polarised): 1.9 min on 16 vCPUs (AMD EPYC)."]}}